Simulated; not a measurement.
{"material": "amorphous B₀.₉Al₀.₁O₁.₅ on Ge", "family": "amorphous insulators on silicon, germanium and other cubic channels", "design": {"channel": "Ge", "host": "B", "guest": "Al", "share": 0.1, "nitrogen": 0}, "what": "one periodic stack of amorphous B₀.₉Al₀.₁O₁.₅ and Ge(001), with two interfaces", "formula": "Al6B58Ge88O112", "method": "A stack is periodic, with two abrupt interfaces on Ge(001), and has no native oxide, interlayer, hydrogen or fixed charge. The insulator has just enough extra anions to take the electrons of the faces' cut bonds. The insulator was melted and quenched between the faces by the learned potential PET-MAD, with every mass set to 25 u, under restraints that keep the channel whole, its back bonds free of anions, the anions apart and the film unpolarised. Then r²SCAN relaxed it for up to about eight steps at one k-point, with the channel's inner planes held, and lined up the two sides by the potentials at their atoms. The insulator's edges are medians over 6 cells of the glass alone, which PET-MAD quenched and r²SCAN relaxed. They are from PBE0 with 1/ε∞ of exact exchange, in one snapshot of PET-MAD's zero-point and 300 K vibrations. The channel's edges are HSE06's at r²SCAN's lattice, with the valence edge raised as spin–orbit coupling raises r²SCAN's. The code is our DFT code, but for the channel's lattice and spin–orbit shift and the glass's ε∞, which are VASP's.", "check_against_measurements": {"summary": "This method failed its check, against internal photoemission from one group on 12 channels and photoemission from seven groups on silicon. Between channels, a change in the insulator's conduction edge over the channel's valence edge was 0.68 eV off (root mean square), where 0.5 was allowed and predicting no change gives 0.70. A change of insulator was 0.69 eV off for electrons, against 0.64, and 0.87 for holes, against 0.92. Without silica, both were about twice as far off as predicting no change. Against internal photoemission, the conduction edges of insulators other than silica lay 0.5 eV too low on silicon, on average, and 0.5 eV too high on germanium. Barriers for holes were 0.7 eV too high on average, and Al₂O₃'s and HfO₂'s on silicon 0.9 to 2.3 eV too high. Nine of the alloy channels weren't compared, SiGe among them. The channel's gap, which the barrier for electrons subtracts, is unchecked, as are the density, the permittivity and the bonds.", "properties": {}}, "caveats": ["The potential feels no long-range field, and it sets where the ions near the interface end up, and so the interface's dipole. Melting eight pairs again in r²SCAN moved their mean barriers by up to 0.7 eV, and the standard errors leave that out.", "A stack has a gap if r²SCAN gives it over 0.3 eV at its one k-point. The others are averaged in, and the mean is unsound if they are the majority.", "By our own rule, a cell is partly crystallised if its cations' strongest Bragg peak is over half a perfect crystal's. Glassy ones have 0.15 to 0.4 of it, and some lie between.", "The hybrid's gaps of these glasses can miss those of real films by about 2 eV either way. Silica's is 9.9 eV against a measured 8.9 (Afanas'ev and Stesmans, 2000)."], "this_stack": {"electron_barrier_ev": 5.867, "hole_barrier_ev": 3.547, "r2scan_gap_at_one_k_point_ev": 0.052}, "mean_of_all_stacks": {"electron_barrier_ev": 5.152, "hole_barrier_ev": 4.262, "percent_with_a_gap": 50.0}, "partly_crystallised": false, "strongest_bragg_peak_of_the_cations": 0.12, "mean_atom_of_the_channel_faces": {"bonds_to_insulator_anions": 1.938, "bonds_to_insulator_cations": 0.062, "bonds_along_the_face": 0.125, "share_with_under_four_bonds": 0.062}, "largest_force_left_ev_angstrom": 0.325, "quench_ps": 14.1, "structure_from_learned_potential": {"lattice_angstrom": [[11.361, 0.0, 0.0], [0.0, 11.361, 0.0], [0.0, 0.0, 33.918]], "sites_fractional": [["Ge", 0.9883, 0.9943, 0.4109], ["Ge", 0.2853, 0.2558, 0.4253], ["Ge", 0.9617, 0.4728, 0.4275], ["Ge", 0.2755, 0.7816, 0.4364], ["Ge", 0.5755, 0.0401, 0.4239], ["Ge", 0.7586, 0.2655, 0.409], ["Ge", 0.4746, 0.4886, 0.4152], ["Ge", 0.7846, 0.7879, 0.4097], ["Ge", 0.1254, 0.3736, 0.3858], ["Ge", 0.3924, 0.1176, 0.382], ["Ge", 0.1393, 0.8679, 0.3806], ["Ge", 0.361, 0.6414, 0.3809], ["Ge", 0.622, 0.3884, 0.3735], ["Ge", 0.8799, 0.1323, 0.3705], ["Ge", 0.6321, 0.8882, 0.3732], ["Ge", 0.8863, 0.6222, 0.3776], ["Ge", 0.0112, 0.2587, 0.3355], ["Ge", 0.2551, 0.0002, 0.338], ["Ge", 0.008, 0.7524, 0.3361], ["Ge", 0.2478, 0.5018, 0.3388], ["Ge", 0.5015, 0.2499, 0.3358], ["Ge", 0.7546, 0.0066, 0.3315], ["Ge", 0.4984, 0.7507, 0.337], ["Ge", 0.7539, 0.5082, 0.3346], ["Ge", 0.125, 0.125, 0.2931], ["Ge", 0.375, 0.375, 0.2931], ["Ge", 0.125, 0.625, 0.2931], ["Ge", 0.375, 0.875, 0.2931], ["Ge", 0.625, 0.125, 0.2931], ["Ge", 0.875, 0.375, 0.2931], ["Ge", 0.625, 0.625, 0.2931], ["Ge", 0.875, 0.875, 0.2931], ["Ge", 0.0, 0.0, 0.2512], ["Ge", 0.25, 0.25, 0.2512], ["Ge", 0.0, 0.5, 0.2512], ["Ge", 0.25, 0.75, 0.2512], ["Ge", 0.5, 0.0, 0.2512], ["Ge", 0.75, 0.25, 0.2512], ["Ge", 0.5, 0.5, 0.2512], ["Ge", 0.75, 0.75, 0.2512], ["Ge", 0.125, 0.375, 0.2093], ["Ge", 0.375, 0.125, 0.2093], ["Ge", 0.125, 0.875, 0.2093], ["Ge", 0.375, 0.625, 0.2093], ["Ge", 0.625, 0.375, 0.2093], ["Ge", 0.875, 0.125, 0.2093], ["Ge", 0.625, 0.875, 0.2093], ["Ge", 0.875, 0.625, 0.2093], ["Ge", 0.0, 0.25, 0.1675], ["Ge", 0.25, 0.0, 0.1675], ["Ge", 0.0, 0.75, 0.1675], ["Ge", 0.25, 0.5, 0.1675], ["Ge", 0.5, 0.25, 0.1675], ["Ge", 0.75, 0.0, 0.1675], ["Ge", 0.5, 0.75, 0.1675], ["Ge", 0.75, 0.5, 0.1675], ["Ge", 0.125, 0.125, 0.1256], ["Ge", 0.375, 0.375, 0.1256], ["Ge", 0.125, 0.625, 0.1256], ["Ge", 0.375, 0.875, 0.1256], ["Ge", 0.625, 0.125, 0.1256], ["Ge", 0.875, 0.375, 0.1256], ["Ge", 0.625, 0.625, 0.1256], ["Ge", 0.875, 0.875, 0.1256], ["Ge", 0.0052, 0.9951, 0.0818], ["Ge", 0.2515, 0.2461, 0.0813], ["Ge", 0.0053, 0.4921, 0.0849], ["Ge", 0.2437, 0.7547, 0.0846], ["Ge", 0.504, 0.9972, 0.0851], ["Ge", 0.754, 0.2471, 0.0834], ["Ge", 0.4986, 0.4974, 0.0833], ["Ge", 0.758, 0.7432, 0.0837], ["Ge", 0.1146, 0.3628, 0.0393], ["Ge", 0.378, 0.1134, 0.0422], ["Ge", 0.1089, 0.8529, 0.0377], ["Ge", 0.3614, 0.6193, 0.0456], ["Ge", 0.6254, 0.3713, 0.0427], ["Ge", 0.88, 0.1219, 0.0408], ["Ge", 0.6321, 0.8709, 0.045], ["Ge", 0.8925, 0.6218, 0.0427], ["Ge", 0.9676, 0.2621, 0.9921], ["Ge", 0.2635, 0.9676, 0.0029], ["Ge", 0.0414, 0.6605, 0.9853], ["Ge", 0.2151, 0.5177, 0.0035], ["Ge", 0.5325, 0.2151, 0.0038], ["Ge", 0.7423, 0.0052, 0.0016], ["Ge", 0.4804, 0.7621, 0.0099], ["Ge", 0.7709, 0.4801, 0.0042], ["B", 0.3561, 0.108, 0.7598], ["O", 0.2506, 0.2902, 0.8625], ["O", 0.1618, 0.9072, 0.5074], ["O", 0.3017, 0.0596, 0.7919], ["B", 0.2682, 0.37, 0.937], ["B", 0.2744, 0.1401, 0.9396], ["O", 0.6822, 0.7817, 0.6992], ["Al", 0.4046, 0.7945, 0.9289], ["B", 0.4912, 0.0385, 0.7068], ["O", 0.988, 0.7937, 0.5008], ["O", 0.819, 0.0381, 0.7161], ["O", 0.4285, 0.0811, 0.6756], ["B", 0.9357, 0.5792, 0.6901], ["O", 0.3823, 0.3619, 0.9109], ["B", 0.8047, 0.3898, 0.5631], ["O", 0.8425, 0.875, 0.8943], ["Al", 0.3406, 0.7372, 0.6996], ["O", 0.7647, 0.6363, 0.5097], ["O", 0.0853, 0.7708, 0.9522], ["B", 0.7497, 0.1352, 0.8365], ["O", 0.2588, 0.7843, 0.916], ["O", 0.6124, 0.8255, 0.5997], ["O", 0.2391, 0.8114, 0.7291], ["O", 0.0123, 0.5957, 0.6605], ["B", 0.3287, 0.5333, 0.7482], ["B", 0.7231, 0.2648, 0.675], ["O", 0.3525, 0.1199, 0.9098], ["Al", 0.1592, 0.4755, 0.7998], ["O", 0.4393, 0.1221, 0.5188], ["O", 0.3927, 0.3662, 0.4325], ["B", 0.7343, 0.7325, 0.4897], ["O", 0.5569, 0.4281, 0.6003], ["B", 0.7505, 0.7083, 0.6777], ["O", 0.839, 0.6481, 0.6959], ["B", 0.2361, 0.9492, 0.5357], ["B", 0.4992, 0.5291, 0.497], ["O", 0.6692, 0.5902, 0.8887], ["O", 0.9901, 0.9643, 0.6784], ["B", 0.6539, 0.3834, 0.6193], ["Al", 0.9466, 0.3228, 0.7168], ["B", 0.362, 0.295, 0.8744], ["B", 0.0098, 0.1064, 0.4863], ["O", 0.7318, 0.8424, 0.512], ["O", 0.1991, 0.0077, 0.5685], ["O", 0.1949, 0.3343, 0.7825], ["O", 0.3546, 0.9329, 0.5294], ["B", 0.8391, 0.045, 0.5379], ["O", 0.6316, 0.106, 0.9881], ["O", 0.4985, 0.5433, 0.8492], ["O", 0.455, 0.666, 0.9022], ["O", 0.9859, 0.5452, 0.471], ["B", 0.2477, 0.7857, 0.6226], ["B", 0.5636, 0.933, 0.5924], ["B", 0.1478, 0.3541, 0.8762], ["B", 0.4794, 0.3647, 0.9384], ["O", 0.3536, 0.0858, 0.6092], ["O", 0.1422, 0.933, 0.7763], ["B", 0.1489, 0.6415, 0.5768], ["B", 0.6927, 0.5498, 0.5241], ["B", 0.4371, 0.4336, 0.6074], ["B", 0.2847, 0.3222, 0.7571], ["O", 0.1218, 0.6192, 0.5392], ["O", 0.3671, 0.4491, 0.5746], ["O", 0.3953, 0.4769, 0.5054], ["B", 0.1149, 0.548, 0.6445], ["O", 0.4611, 0.2669, 0.8543], ["O", 0.4725, 0.8196, 0.6943], ["B", 0.9298, 0.2378, 0.5365], ["O", 0.9533, 0.9599, 0.8434], ["O", 0.8308, 0.2973, 0.686], ["O", 0.3012, 0.5634, 0.8695], ["B", 0.0408, 0.8968, 0.5059], ["O", 0.7326, 0.691, 0.6378], ["B", 0.5378, 0.174, 0.853], ["O", 0.8369, 0.9467, 0.5619], ["O", 0.3408, 0.4141, 0.7389], ["B", 0.4392, 0.0574, 0.6368], ["O", 0.7623, 0.3723, 0.5997], ["Al", 0.0703, 0.6573, 0.4938], ["O", 0.4923, 0.2592, 0.9567], ["B", 0.8139, 0.8713, 0.9324], ["O", 0.9125, 0.3478, 0.5502], ["B", 0.025, 0.193, 0.9068], ["B", 0.0923, 0.0272, 0.6831], ["O", 0.0809, 0.2792, 0.6998], ["O", 0.2267, 0.0483, 0.9611], ["O", 0.7559, 0.0509, 0.5068], ["O", 0.9555, 0.4911, 0.719], ["O", 0.2695, 0.5654, 0.7813], ["O", 0.708, 0.7358, 0.4517], ["O", 0.8011, 0.3804, 0.8188], ["B", 0.2728, 0.4001, 0.6549], ["O", 0.721, 0.5789, 0.9645], ["O", 0.2762, 0.716, 0.6524], ["O", 0.1208, 0.1177, 0.6579], ["O", 0.6031, 0.9753, 0.7021], ["O", 0.7827, 0.9813, 0.6569], ["B", 0.3545, 0.2017, 0.5062], ["O", 0.2722, 0.9059, 0.6259], ["O", 0.6656, 0.164, 0.4358], ["O", 0.7895, 0.751, 0.575], ["B", 0.7104, 0.7585, 0.6062], ["O", 0.9157, 0.3013, 0.7659], ["O", 0.5259, 0.7228, 0.9623], ["B", 0.2699, 0.0016, 0.6021], ["O", 0.1814, 0.4243, 0.9128], ["B", 0.044, 0.0295, 0.8558], ["B", 0.6928, 0.9597, 0.4942], ["B", 0.6195, 0.5607, 0.8539], ["B", 0.7702, 0.4882, 0.804], ["O", 0.8199, 0.5326, 0.7705], ["O", 0.1282, 0.4641, 0.8528], ["O", 0.6723, 0.1573, 0.6804], ["B", 0.8182, 0.649, 0.9534], ["O", 0.2433, 0.2842, 0.6549], ["O", 0.5435, 0.9722, 0.5544], ["O", 0.1272, 0.5578, 0.6048], ["O", 0.5734, 0.5682, 0.5259], ["O", 0.1226, 0.6276, 0.9023], ["B", 0.437, 0.0357, 0.8989], ["O", 0.6474, 0.3447, 0.6564], ["B", 0.8748, 0.9903, 0.6836], ["O", 0.1715, 1.0, 0.7114], ["B", 0.5838, 0.8502, 0.6973], ["Al", 0.5815, 0.6016, 0.9307], ["O", 0.6427, 0.1908, 0.8343], ["O", 0.189, 0.4813, 0.6663], ["B", 0.9347, 0.519, 0.761], ["O", 0.385, 0.4308, 0.6431], ["O", 0.8504, 0.3629, 0.9828], ["B", 0.1885, 0.5386, 0.8835], ["O", 0.9982, 0.2145, 0.5032], ["O", 0.8728, 0.1477, 0.5547], ["O", 0.452, 0.9308, 0.9154], ["O", 0.9242, 0.5955, 0.956], ["O", 0.047, 0.2858, 0.8832], ["B", 0.3665, 0.4077, 0.5374], ["O", 0.8512, 0.3615, 0.4375], ["O", 0.5387, 0.5427, 0.459], ["O", 0.8439, 0.1792, 0.8172], ["O", 0.8016, 0.97, 0.9553], ["B", 0.7198, 0.0464, 0.6885], ["O", 0.5144, 0.0691, 0.8703], ["O", 0.8738, 0.902, 0.4313], ["B", 0.1841, 0.909, 0.7385], ["O", 0.0449, 0.0937, 0.4481], ["O", 0.3332, 0.2151, 0.7457], ["O", 0.3772, 0.6085, 0.7224], ["O", 0.293, 0.1818, 0.4718], ["O", 0.4509, 0.0452, 0.7439], ["O", 0.2379, 0.2514, 0.9491], ["O", 0.3695, 0.8559, 0.987], ["O", 0.1981, 0.7494, 0.5873], ["O", 0.6827, 0.5506, 0.8204], ["O", 0.7934, 0.7644, 0.9504], ["O", 0.1804, 0.682, 0.4582], ["O", 0.1469, 0.0424, 0.8366], ["O", 0.5372, 0.9989, 0.6242], ["O", 0.7611, 0.0351, 0.8595], ["B", 0.4439, 0.0122, 0.5349], ["B", 0.1471, 0.2293, 0.6717], ["B", 0.4147, 0.5916, 0.8727], ["O", 0.0269, 0.0807, 0.8927], ["B", 0.7921, 0.8444, 0.551], ["B", 0.8525, 0.9606, 0.8656], ["O", 0.0251, 0.5319, 0.7843], ["O", 0.3328, 0.2944, 0.5302], ["O", 0.9915, 0.2007, 0.9465], ["O", 0.3035, 0.4445, 0.9692], ["B", 0.194, 0.0121, 0.8005], ["O", 0.6025, 0.9555, 0.4688], ["B", 0.1584, 0.7274, 0.9213], ["O", 0.5387, 0.4608, 0.9458], ["O", 0.9786, 0.0056, 0.5078], ["O", 0.7404, 0.4481, 0.5353], ["B", 0.8549, 0.2885, 0.7992]]}, "structure_after_r2scan": {"lattice_angstrom": [[11.361, 0.0, 0.0], [0.0, 11.361, 0.0], [0.0, 0.0, 33.918]], "sites_fractional": [["Ge", 0.9837, 0.981, 0.4122], ["Ge", 0.2823, 0.2555, 0.4235], ["Ge", 0.953, 0.4581, 0.4266], ["Ge", 0.2539, 0.7846, 0.4575], ["Ge", 0.5605, 0.0318, 0.4183], ["Ge", 0.749, 0.2539, 0.4083], ["Ge", 0.463, 0.4973, 0.416], ["Ge", 0.7797, 0.7765, 0.4062], ["Ge", 0.1209, 0.3697, 0.386], ["Ge", 0.3847, 0.1183, 0.38], ["Ge", 0.1455, 0.8572, 0.3805], ["Ge", 0.3484, 0.6498, 0.3789], ["Ge", 0.6164, 0.3891, 0.374], ["Ge", 0.8797, 0.1254, 0.3703], ["Ge", 0.6307, 0.8828, 0.3707], ["Ge", 0.8865, 0.6134, 0.3772], ["Ge", 0.0092, 0.2556, 0.3354], ["Ge", 0.2515, 0.9966, 0.3372], ["Ge", 0.0072, 0.7493, 0.3365], ["Ge", 0.2456, 0.5002, 0.3386], ["Ge", 0.4988, 0.2497, 0.3357], ["Ge", 0.7535, 0.0041, 0.331], ["Ge", 0.4949, 0.7482, 0.3356], ["Ge", 0.7514, 0.5052, 0.3344], ["Ge", 0.125, 0.125, 0.2931], ["Ge", 0.375, 0.375, 0.2931], ["Ge", 0.125, 0.625, 0.2931], ["Ge", 0.375, 0.875, 0.2931], ["Ge", 0.625, 0.125, 0.2931], ["Ge", 0.875, 0.375, 0.2931], ["Ge", 0.625, 0.625, 0.2931], ["Ge", 0.875, 0.875, 0.2931], ["Ge", 0.0, 0.0, 0.2512], ["Ge", 0.25, 0.25, 0.2512], ["Ge", 0.0, 0.5, 0.2512], ["Ge", 0.25, 0.75, 0.2512], ["Ge", 0.5, 0.0, 0.2512], ["Ge", 0.75, 0.25, 0.2512], ["Ge", 0.5, 0.5, 0.2512], ["Ge", 0.75, 0.75, 0.2512], ["Ge", 0.125, 0.375, 0.2093], ["Ge", 0.375, 0.125, 0.2093], ["Ge", 0.125, 0.875, 0.2093], ["Ge", 0.375, 0.625, 0.2093], ["Ge", 0.625, 0.375, 0.2093], ["Ge", 0.875, 0.125, 0.2093], ["Ge", 0.625, 0.875, 0.2093], ["Ge", 0.875, 0.625, 0.2093], ["Ge", 0.0, 0.25, 0.1675], ["Ge", 0.25, 0.0, 0.1675], ["Ge", 0.0, 0.75, 0.1675], ["Ge", 0.25, 0.5, 0.1675], ["Ge", 0.5, 0.25, 0.1675], ["Ge", 0.75, 0.0, 0.1675], ["Ge", 0.5, 0.75, 0.1675], ["Ge", 0.75, 0.5, 0.1675], ["Ge", 0.125, 0.125, 0.1256], ["Ge", 0.375, 0.375, 0.1256], ["Ge", 0.125, 0.625, 0.1256], ["Ge", 0.375, 0.875, 0.1256], ["Ge", 0.625, 0.125, 0.1256], ["Ge", 0.875, 0.375, 0.1256], ["Ge", 0.625, 0.625, 0.1256], ["Ge", 0.875, 0.875, 0.1256], ["Ge", 0.0002, 0.9993, 0.0829], ["Ge", 0.2506, 0.2464, 0.0823], ["Ge", 1.0, 0.5002, 0.0846], ["Ge", 0.2413, 0.7545, 0.0844], ["Ge", 0.5017, 0.0003, 0.0851], ["Ge", 0.7494, 0.2522, 0.0841], ["Ge", 0.496, 0.5002, 0.0836], ["Ge", 0.7559, 0.7458, 0.084], ["Ge", 0.1116, 0.3646, 0.0421], ["Ge", 0.3754, 0.1167, 0.0413], ["Ge", 0.0998, 0.8537, 0.0388], ["Ge", 0.3602, 0.6228, 0.0442], ["Ge", 0.6265, 0.3805, 0.0422], ["Ge", 0.8748, 0.1267, 0.0423], ["Ge", 0.6302, 0.8752, 0.0449], ["Ge", 0.9042, 0.6474, 0.0421], ["Ge", 0.9647, 0.2701, 0.9967], ["Ge", 0.2571, 0.9667, 0.0029], ["Ge", 0.0604, 0.617, 0.9596], ["Ge", 0.2159, 0.5084, 0.0042], ["Ge", 0.5307, 0.2235, 0.0036], ["Ge", 0.7391, 0.012, 0.0025], ["Ge", 0.4775, 0.7688, 0.0103], ["Ge", 0.7776, 0.4984, 0.007], ["B", 0.3333, 0.1205, 0.7609], ["O", 0.2401, 0.2949, 0.8637], ["O", 0.1363, 0.8759, 0.5075], ["O", 0.289, 0.0817, 0.7959], ["B", 0.2701, 0.3675, 0.9379], ["B", 0.2714, 0.1388, 0.9398], ["O", 0.649, 0.7861, 0.6974], ["Al", 0.4032, 0.8066, 0.9303], ["B", 0.4534, 0.0418, 0.7056], ["O", 0.9622, 0.7592, 0.5015], ["O", 0.7787, 0.0309, 0.7145], ["O", 0.3818, 0.0769, 0.6754], ["B", 0.9029, 0.5842, 0.6897], ["O", 0.3795, 0.3637, 0.9104], ["B", 0.7548, 0.3674, 0.5663], ["O", 0.837, 0.8885, 0.8949], ["Al", 0.3028, 0.7464, 0.6993], ["O", 0.719, 0.6128, 0.5027], ["O", 0.1036, 0.7698, 0.9559], ["B", 0.7355, 0.1425, 0.8354], ["O", 0.2598, 0.8114, 0.9099], ["O", 0.5734, 0.8384, 0.6141], ["O", 0.2124, 0.8384, 0.726], ["O", 0.9767, 0.5996, 0.6591], ["B", 0.2935, 0.539, 0.7508], ["B", 0.6779, 0.27, 0.6783], ["O", 0.3501, 0.1209, 0.9103], ["Al", 0.1281, 0.4757, 0.802], ["O", 0.4156, 0.103, 0.5206], ["O", 0.3912, 0.3652, 0.4282], ["B", 0.6953, 0.7102, 0.4832], ["O", 0.5003, 0.3879, 0.5981], ["B", 0.7171, 0.7092, 0.6776], ["O", 0.8078, 0.6542, 0.6961], ["B", 0.2038, 0.9279, 0.5369], ["B", 0.4702, 0.517, 0.499], ["O", 0.6601, 0.6236, 0.8924], ["O", 0.9419, 0.9688, 0.6704], ["B", 0.5984, 0.352, 0.6182], ["Al", 0.9077, 0.3276, 0.7159], ["B", 0.3535, 0.2985, 0.8737], ["B", 0.9756, 0.0722, 0.4902], ["O", 0.6799, 0.8189, 0.5067], ["O", 0.1574, 0.9858, 0.5679], ["O", 0.1666, 0.3372, 0.7838], ["O", 0.3226, 0.9184, 0.5312], ["B", 0.772, 0.018, 0.5419], ["O", 0.6305, 0.1141, 0.9895], ["O", 0.4954, 0.5691, 0.8512], ["O", 0.4329, 0.6607, 0.9098], ["O", 0.9767, 0.5145, 0.4724], ["B", 0.2047, 0.7764, 0.6243], ["B", 0.5288, 0.9376, 0.5968], ["B", 0.1383, 0.355, 0.8787], ["B", 0.4795, 0.3676, 0.9376], ["O", 0.3018, 0.0766, 0.6092], ["O", 0.1429, 0.936, 0.7837], ["B", 0.1259, 0.625, 0.5778], ["B", 0.6646, 0.5426, 0.5304], ["B", 0.3857, 0.4184, 0.6061], ["B", 0.2534, 0.3278, 0.7571], ["O", 0.1134, 0.5965, 0.5397], ["O", 0.3196, 0.444, 0.5728], ["O", 0.3635, 0.4657, 0.5041], ["B", 0.0786, 0.5444, 0.6459], ["O", 0.4478, 0.2676, 0.8521], ["O", 0.4386, 0.813, 0.6896], ["B", 0.872, 0.203, 0.5371], ["O", 0.9499, 0.9832, 0.8463], ["O", 0.7867, 0.3045, 0.6872], ["O", 0.2962, 0.5606, 0.8687], ["B", 0.0114, 0.8636, 0.5067], ["O", 0.7001, 0.685, 0.6378], ["B", 0.5229, 0.1733, 0.8494], ["O", 0.7668, 0.9144, 0.5624], ["O", 0.3057, 0.4231, 0.7388], ["B", 0.3928, 0.0615, 0.6361], ["O", 0.6962, 0.3158, 0.596], ["Al", 0.0505, 0.6296, 0.4957], ["O", 0.4935, 0.2618, 0.9553], ["B", 0.8121, 0.8831, 0.9334], ["O", 0.8445, 0.3154, 0.545], ["B", 0.0231, 0.1949, 0.9126], ["B", 0.041, 0.0224, 0.6852], ["O", 0.0343, 0.2696, 0.6982], ["O", 0.2224, 0.046, 0.9605], ["O", 0.7092, 0.027, 0.5066], ["O", 0.9265, 0.4956, 0.718], ["O", 0.2419, 0.5663, 0.7858], ["O", 0.6891, 0.7223, 0.4446], ["O", 0.7694, 0.3973, 0.8194], ["B", 0.2285, 0.3962, 0.6564], ["O", 0.7212, 0.5896, 0.9659], ["O", 0.2308, 0.7077, 0.6548], ["O", 0.0978, 0.1039, 0.6621], ["O", 0.5617, 0.9752, 0.6994], ["O", 0.7344, 0.0004, 0.6535], ["B", 0.3406, 0.1895, 0.5063], ["O", 0.2222, 0.8972, 0.6285], ["O", 0.6559, 0.149, 0.4331], ["O", 0.6891, 0.7251, 0.5703], ["B", 0.6529, 0.7507, 0.6091], ["O", 0.8811, 0.3197, 0.7655], ["O", 0.5317, 0.7379, 0.9631], ["B", 0.2219, 0.9893, 0.6032], ["O", 0.1807, 0.4283, 0.9152], ["B", 0.0471, 0.0345, 0.8622], ["B", 0.6494, 0.9377, 0.4904], ["B", 0.6148, 0.5933, 0.8569], ["B", 0.7493, 0.5086, 0.8049], ["O", 0.7937, 0.5446, 0.7695], ["O", 0.1152, 0.4688, 0.8565], ["O", 0.6273, 0.164, 0.687], ["B", 0.8138, 0.6593, 0.9508], ["O", 0.2036, 0.2792, 0.656], ["O", 0.5119, 0.947, 0.5563], ["O", 0.0971, 0.5456, 0.6062], ["O", 0.5443, 0.5313, 0.5302], ["O", 0.1352, 0.6322, 0.9088], ["B", 0.435, 0.0386, 0.8987], ["O", 0.6023, 0.3454, 0.6574], ["B", 0.8287, 0.9954, 0.6793], ["O", 0.0812, 0.9986, 0.7218], ["B", 0.5473, 0.85, 0.6944], ["Al", 0.5747, 0.61, 0.9343], ["O", 0.6256, 0.19, 0.8297], ["O", 0.1454, 0.4755, 0.6695], ["B", 0.907, 0.5201, 0.7603], ["O", 0.3367, 0.43, 0.6419], ["O", 0.8649, 0.3859, 0.9858], ["B", 0.1895, 0.5337, 0.8854], ["O", 0.9479, 0.1786, 0.5061], ["O", 0.822, 0.1127, 0.5578], ["O", 0.4611, 0.9397, 0.9179], ["O", 0.9163, 0.6014, 0.943], ["O", 0.0398, 0.2886, 0.8883], ["B", 0.3334, 0.3978, 0.5366], ["O", 0.843, 0.3476, 0.4361], ["O", 0.5074, 0.553, 0.4623], ["O", 0.8283, 0.1973, 0.8186], ["O", 0.8003, 0.9822, 0.9561], ["B", 0.6771, 0.0509, 0.6889], ["O", 0.5006, 0.0678, 0.8665], ["O", 0.8688, 0.8866, 0.4293], ["B", 0.1476, 0.9208, 0.7432], ["O", 0.0261, 0.0695, 0.4532], ["O", 0.3013, 0.2222, 0.744], ["O", 0.3338, 0.6233, 0.7265], ["O", 0.293, 0.1773, 0.4692], ["O", 0.4215, 0.0537, 0.7434], ["O", 0.2352, 0.2507, 0.9493], ["O", 0.3579, 0.8503, 0.9855], ["O", 0.167, 0.7369, 0.5878], ["O", 0.683, 0.587, 0.8244], ["O", 0.7979, 0.7763, 0.9522], ["O", 0.1581, 0.6688, 0.4596], ["O", 0.1539, 0.0378, 0.8451], ["O", 0.4985, 0.0269, 0.6208], ["O", 0.7505, 0.0439, 0.8587], ["B", 0.4148, 0.9943, 0.5369], ["B", 0.1103, 0.2202, 0.6731], ["B", 0.4062, 0.5983, 0.8758], ["O", 0.0336, 0.0824, 0.8998], ["B", 0.7154, 0.818, 0.5482], ["B", 0.8456, 0.9757, 0.8664], ["O", 0.9971, 0.5301, 0.7845], ["O", 0.3173, 0.28, 0.5309], ["O", 0.9867, 0.2042, 0.9517], ["O", 0.3088, 0.4381, 0.9706], ["B", 0.1932, 0.0178, 0.8072], ["O", 0.5661, 0.9414, 0.4628], ["B", 0.1715, 0.7493, 0.9222], ["O", 0.5391, 0.464, 0.945], ["O", 0.9498, 0.9682, 0.5091], ["O", 0.7325, 0.4805, 0.5546], ["B", 0.8258, 0.3058, 0.8]]}, "definitions": "The barrier for holes is the channel's valence edge less the insulator's, and that for electrons is the insulator's conduction edge less the channel's. By our own rule, the glass's valence edge passes over one filled level for every 20 anions, which in oxides usually puts it 0.2 to 0.7 eV under the highest, and with nitrogen can put it further. Its conduction edge passes over up to as many empty levels that are spread over fewer than ten atoms.", "run_times": ["r²SCAN and HSE06 on the channel's crystal in our DFT code (8 atoms): 44 s on 16 vCPUs (Intel Xeon).", "melt, quench and vibrations of the glass with PET-MAD, 6 runs (130 atoms): 1,109 to 1,446 s each on 4 vCPUs (Intel Xeon).", "r²SCAN relaxation of the glass in our DFT code, 6 runs (130 atoms): 233 to 2,054 s each on 16 vCPUs (AMD EPYC, Intel Xeon).", "levels of the glass in our DFT code, once with HSE06 and twice with dielectric-dependent PBE0, 6 runs (130 atoms): 219 to 491 s each on 16 vCPUs (AMD EPYC, Intel Xeon).", "melt and quench of the insulator on the channel with PET-MAD, 10 runs (264 atoms): 1,497 to 3,263 s each on 16 vCPUs (AMD EPYC).", "r²SCAN relaxation of the stack in our DFT code, 10 runs (264 atoms): 320 to 585 s each on 16 vCPUs (AMD EPYC, Intel Xeon)."]}